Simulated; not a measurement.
{"formula": "CuNiSbS3", "space_group": "P2_12_12_1", "property": "point defect", "of": {"defect": "interstitial S"}, "method": {"name": "r²SCAN supercell at one k-point, searched from several starting structures in PBEsol, corrected for its size, and set against HSE06's band edges", "program": "VASP 6.6.1, with our DFT code for the band edges and the permittivity, and pydefect 0.10.1 for the correction", "known_error": "This sort of defect wasn't checked systematically, but donors' levels deeper than 0.1 eV were 0.4 eV from measured ones on average, and anion vacancies' 0.6 eV; formation energies were 0.5 eV off for Schottky and Frenkel pairs, nearly all in halides, and a like calculation of neutral oxygen vacancies was 0.8 eV off."}, "notes": ["Charges from 0 to −2 were calculated, in a supercell of 96 atoms whose images lie 12.3 Å apart. There, at one mean-value k-point, away from Γ, VASP relaxed nine defect structures with PBEsol, and then, with r²SCAN, the best at each charge that the defect held. A relaxation stops, often at its first step in the second functional, once it is predicted to gain under 4 meV more in the first or 8 meV in the second, and that gain is counted. One that runs out of steps may have up to 50 meV left. The size correction (after Kumagai and Oba) uses a static permittivity of 22 to 29 by axis, from our DFT code's perturbation theory with r²SCAN. That functional gives this crystal a direct gap of only 0.50 eV, so the permittivity is a rough one, from a coarse k-mesh that avoids the points of high symmetry.", "The remaining notes are on the crystal's structure and ground state.", "r²SCAN puts Cu's and Ag's filled d levels too high, so such a compound's gap is typically 0.6 to 1.1 eV too narrow, and can close."], "caution": "Some of these results are doubtful; see the notes after them.", "structure": {"cell": {"a": 4.907, "b": 7.44, "c": 12.326}, "sites": [["Cu", "4a", 0.0201, 0.1209, 0.4366], ["Ni", "4a", 0.0081, 0.6291, 0.7488], ["Sb", "4a", 0.0458, 0.1275, 0.1331], ["S", "4a", 0.2146, 0.1253, 0.9094], ["S", "4a", 0.223, 0.6296, 0.9075], ["S", "4a", 0.2191, 0.3768, 0.7045]], "relaxed_in": "r²SCAN", "starting_structure": "a calculated one from the Materials Project"}, "values": {"host_band_gap_eV": 1.42, "stable_charges": [0, -2], "further_charges_may_be_stable": true, "transition_levels": [{"charges": "0/-2", "above_valence_band_eV": 1.42, "below_conduction_band_eV": 0.0}], "formation_energy_with_fermi_level_at_valence_band_top_eV": {"0": 2.1, "-1": 3.88, "-2": 4.93}, "formation_energy_with_fermi_level_in_mid_gap_eV": 2.1, "growth_for_these_energies": {"favours_the_defect": "most", "chemical_potentials_from_elements_at_0_K_eV": {"S": -0.37}, "in_equilibrium_with": ["solid Ni₃S₄ from the Materials Project", "solid Sb₂S₃ from the Materials Project", "solid Cu₉Sb₄S₁₂ (structure by analogy)"]}, "opposite_growth": {"chemical_potentials_from_elements_at_0_K_eV": {"S": -0.54}, "in_equilibrium_with": ["solid Ni₃S₄ from the Materials Project", "solid Cu₉Sb₄S₁₂ (structure by analogy)", "solid NiSbS from the Materials Project"], "adds_to_formation_energy_eV": 0.16}, "capture_of_a_carrier": {"charge_before": -2, "captures": "hole", "zero_phonon_line_eV": 1.05, "relaxation_energy_eV": 0.1, "mean_phonon_energy_meV": null, "huang_rhys_factor": null, "classical_barrier_to_nonradiative_capture_eV": null, "emission_peak_if_radiative_eV": 0.95, "emission_width_at_300_K_eV": 0.17}}, "ground_state": {"method": "r²SCAN", "program": "our DFT code", "energy_above_hull_meV_per_atom": 0, "magnetic_order": "none"}, "notes_on_the_results": {"notes": ["Aligned by the mean electrostatic potential, HSE06's valence-band top lies 0.59 eV below r²SCAN's, and its conduction-band bottom 0.35 eV above r²SCAN's, whose gap is 0.48 eV with the supercell's settings. These values leave out spin–orbit coupling, which narrows the ground state's gap by 0.02 eV. Unless it is said below, a deep level stays put while those edges move, so its depth changes by that edge's shift.", "The level (0/−2) takes more than one electron at once (negative U), and there the charge −1 lies 0.37 eV higher.", "At a charge of −2, it has 1 Ni at 2.11 Å, 1 Cu at 2.29 Å and 2 Sb at 2.50 to 2.67 Å, and one S atom has moved 0.8 Å away from it. At a charge of 0, it has 1 S at 2.00 Å.", "From its element at 0 K, whatever else that would form, it costs 0.37 eV less.", "At a charge of −2 the defect can capture a hole from the valence-band top, which frees 1.05 eV. The atoms then move, by 1.5 amu^½ Å in mass-weighted distance, and give 0.10 eV to phonons, so the emission peaks at 0.95 eV. Of that relaxation, 0.02 eV is the correction for the cell's size, mostly for the ions' polarisation beyond it. The motion and its forces are only those within the cell. They relax too little within the cell for the phonons' energy to be told from noise, but by a classical estimate the band is 0.17 eV wide at half its height at 300 K. As it came, that energy is 27 meV, for a Huang–Rhys factor of 3.6, which is only for information. The two states' parabolas cross 2.3 eV up, which is the classical barrier to capture without light. Any error in HSE06's gap passes into these energies. This capture is at the level (−1/−2), 1.05 eV above the valence-band top and 0.37 eV below the conduction-band bottom. That isn't among the levels above, since the state at a charge of −1 misses being stable by 0.37 eV where it comes nearest. In that state, with one unpaired electron and 61% of the atoms' spin on one Cu, two S and one Ni, it has 1 Ni at 2.09 Å, 1 Cu at 2.27 Å and 2 Sb at 2.54 to 2.69 Å, and one S atom has moved 0.8 Å away from it. With so little relaxation the barrier can't be told from noise either. In our tests in GaN, this method's emission peaks were 0.15 to 0.9 eV too low.", "No run was made at a positive charge, since the search stops where PBEsol shows no level of the defect's own for more holes, so such a state isn't ruled out. That near the conduction-band bottom, and at so high a charge, (0/−2) may not lie in the gap at all, given the error of the correction for the cell's size. Not every starting structure settled in the search for a distortion that traps a hole at a charge of −2, so a lower state at a charge of −1 may have been missed.", "The level (0/−2) lies inside r²SCAN's own conduction band, and would leave the gap if it moved with that edge to HSE06's. Each charge's spin was chosen at a k-point that splits degenerate levels, and in PBEsol unless another came close there, so a higher one may be the true one. Only its likeliest places were calculated, so a lower one may have been missed. Only the nearest neighbours are listed, so longer bonds may be left out."]}, "run_times": {"this_property": ["Our DFT code, r²SCAN single point (24 atoms, 24 k-points): 29 s on 4 vCPUs (AMD EPYC).", "Our DFT code, HSE06 single point with band energies (24 atoms, 54 k-points, bands at 5 k-points): 7.3 min on 32 vCPUs (AMD EPYC).", "Our DFT code, r²SCAN single point with band energies (24 atoms, 48 k-points, bands at 4 k-points): 46 s on 4 vCPUs (AMD EPYC).", "Our DFT code, r²SCAN DFPT permittivity and Born charges with their ground state (24 atoms, 30 k-points): 20 min on 16 vCPUs (AMD EPYC).", "Our DFT code, r²SCAN DFPT Γ-point phonons with their ground state (24 atoms, 30 k-points): 3.2 h on 16 vCPUs (AMD EPYC).", "pydefect, finite-size charge corrections, 8 runs: 2 to 3 s each on 4 vCPUs (AMD EPYC), summing to 21 s.", "Its runs, timed or not, include those on the perfect crystal, and any on an element, but not those behind its hull of competing phases."]}}